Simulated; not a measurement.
{"formula": "BiGeF7", "space_group": "P2_1", "property": "refractive index and optical absorption", "method": {"name": "r²SCAN with spin–orbit coupling, by independent particles, with the shift that would give HSE06's gap without the coupling, and without excitons, local fields or phonons", "program": "dft", "known_error": "In our tests it missed 15 measured gaps of compounds of Tl, Pb or Bi by 0.4 eV on average, mostly too low, and eight refractive indices were 4% too high."}, "notes": ["Each transition is smeared by 0.1 eV, which limits how well an onset is placed.", "The remaining notes are on the crystal's structure and ground state.", "Without spin–orbit coupling, the gap in r²SCAN of a compound of Pb, Bi or Po can be far wider than the real one, as it is in PbTe and Bi₂Te₃.", "With spin–orbit coupling a gap in r²SCAN is usually too narrow, so it needn't be nearer the real one than the gap without."], "structure": {"cell": {"a": 5.972, "b": 5.356, "c": 8.046, "beta": 100.42}, "sites": [["Bi", "2a", 0.1673, 0, 0.1833], ["Ge", "2a", 0.3004, 0.0203, 0.7191], ["F", "2a", 0.0474, 0.8403, 0.7177], ["F", "2a", 0.0884, 0.6513, 0.0335], ["F", "2a", 0.1323, 0.3064, 0.7168], ["F", "2a", 0.2492, 0.0163, 0.4943], ["F", "2a", 0.357, 0.039, 0.9489], ["F", "2a", 0.4523, 0.7126, 0.2842], ["F", "2a", 0.4762, 0.7482, 0.732]], "relaxed_in": "r²SCAN", "starting_structure": "a guess, made by putting other elements into another crystal's structure, and relaxing or resizing it with learned potentials"}, "values": {"refractive_index_at_long_wavelengths": 1.61, "electronic_permittivity": 2.58, "refractive_index_at_589_nm": 1.63, "refractive_index_at_589_nm_by_polarisation": {"along b": 1.62, "at 31° from a": 1.62, "at 41° from c": 1.64}, "birefringence_at_long_wavelengths": 0.021, "birefringence_at_589_nm": 0.022, "abbe_number": 40, "onset_of_direct_absorption_at_1_per_μm_eV": 5.59, "onset_above_band_gap_eV": 0.2, "onset_of_direct_absorption_at_10_per_μm_eV": 5.81, "direct_absorption_at_589_nm_per_μm": 0, "efficiency_of_an_ideal_solar_cell_0.5_μm_thick_by_direct_absorption_percent": 0.0}, "ground_state": {"method": "r²SCAN", "program": "dft", "energy_above_hull_meV_per_atom": 0, "magnetic_order": "none"}, "notes_on_the_results": {"notes": ["Every transition is moved up by 0.92 eV, which without the coupling would make the least direct gap 6.54 eV, as in HSE06. The coupling narrows r²SCAN's least direct gap by 0.95 eV, to 4.66 eV, which the shift makes 5.59 eV. It narrows r²SCAN's band gap by 0.84 eV, and the same change turns the 6.23 eV in HSE06 into 5.39 eV.", "All polarisations reach 1 per μm together, at 5.59 eV.", "Up to 13 eV, the mean ε₂, smoothed, has peaks of 2.7 at 6.6 eV and 2.6 at 8.4 eV.", "Without the coupling, by the same functional and shift, absorption would reach 1 per μm at 6.57 eV, which is 0.34 eV above its band gap of 6.23 eV; the spread between polarisations would be 0.34 eV; the index at 589 nm would be 1.60; the Abbe number would be 50.0; a film's efficiency would be 0.0%."]}, "run_times": {"this_property": ["r²SCAN single point (18 atoms, 36 k-points): 10 s on 4 vCPUs (AMD EPYC).", "HSE06 single point with band energies (18 atoms, 24 k-points, bands at 6 k-points): 35 s on 16 vCPUs (AMD EPYC).", "r²SCAN+SOC single point with band energies (18 atoms, 36 k-points, with a search for the band edges over many further k-points): 25 s on 16 vCPUs (AMD EPYC).", "r²SCAN+SOC single point with independent-particle optics (18 atoms, 48 k-points, 1,296-point k-mesh for the optics, 118 empty bands): 24 min on 32 vCPUs (AMD EPYC).", "r²SCAN single point with independent-particle optics (18 atoms, 48 k-points, 1,296-point k-mesh for the optics, 59 empty bands): 5.0 min on 16 vCPUs (AMD EPYC).", "r²SCAN single point with independent-particle optics (18 atoms, 60 k-points, 59 empty bands): 5.8 min on 4 vCPUs (AMD EPYC).", "Together these used 15 vCPU-hours."]}}